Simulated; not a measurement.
{"formula": "KRhO2", "space_group": "P6_3/mmc", "property": "orbital make-up of the electronic states", "method": {"name": "r²SCAN, with Löwdin's projections of the states", "program": "our DFT code", "known_error": "In our tests on 61 crystals, our DFT code and VASP agreed within 0.05 eV on a centre and 1 point on a share nine times in ten, but another choice of orbitals often changes a share by 10 to 60% of itself, and typically moves a centre by 0.1 eV, or by 0.3 for an early metal's d and 0.7 for a metal's p."}, "notes": ["Our DFT code projects the states on free atoms' orbitals, made orthogonal by Löwdin's method, and our own script averages over energy, so counts and shares are approximate.", "A shell's centre is the mean energy of the middle 80% of its filled states, over all its element's atoms, and its marks are the means around their 10% and 90% points. Its count includes its share of the bonds, so a formally empty shell has one too.", "What a shell has below the lowest energy that is counted, as in the 2s bands of N, O and F, is left out, so its count can be short.", "Energies are from the valence-band top, and states are counted down to −12 eV, or −17 for K 3p. A shell may have gaps between its marks, so its centre is a mean and needn't be a level. Weight in a distant band can pull a mark far out, and the centre too.", "The shares of the highest filled and the lowest empty state are means over any states that are degenerate with them. Those within 0.3 eV can differ, since a flatter band nearby can outweigh that state.", "The rest of the states lies in shells that aren't named, such as most elements' outer s, or in no orbital, as between the atoms. Most metals' empty p shells aren't projected on, so their neighbours' counts and shares take in part of that weight.", "The remaining notes are on the crystal's structure and ground state.", "In our tests on compounds of Rh, Ir, Pd, Pt or Au with oxygen or a halogen, the gap in r²SCAN was typically 30 to 50% narrower than HSE06's, which may itself be too wide."], "structure": {"cell": {"a": 3.191, "c": 11.394}, "sites": [["K", "2c", "1/3", "2/3", 0.25], ["Rh", "2a", 0, 0, 0], ["O", "4f", "1/3", "2/3", 0.5851]], "relaxed_in": "r²SCAN", "starting_structure": "a calculated one from the Open Quantum Materials Database"}, "values": {"filled_shells": {"K 3p": {"electrons_per_atom": 5.9, "centre_eV": -14.1, "lower_mark_eV": -14.8, "upper_mark_eV": -13.8}, "Rh 4d": {"electrons_per_atom": 7.3, "centre_eV": -2.39, "lower_mark_eV": -6.0, "upper_mark_eV": -0.4}, "O 2p": {"electrons_per_atom": 4.9, "centre_eV": -4.26, "lower_mark_eV": -6.1, "upper_mark_eV": -1.4}}, "shares_within_0.3_eV_of_the_valence_band_top_percent": {"Rh 4d": 61, "O 2p": 33, "the rest": 5}, "shares_within_0.3_eV_of_the_conduction_band_bottom_percent": {"Rh 4d": 61, "O 2p": 27, "the rest": 12}, "shares_of_the_highest_filled_state_percent": {"Rh 4d": 59, "O 2p": 33, "the rest": 8}, "shares_of_the_lowest_empty_state_percent": {"Rh 4d": 60, "O 2p": 22, "the rest": 18}}, "ground_state": {"method": "r²SCAN", "program": "our DFT code", "energy_above_hull_meV_per_atom": 0, "magnetic_order": "none"}, "notes_on_the_results": {"notes": ["The highest energy at which K 3p holds most of the states is −13.55 eV, and the next band begins 6.65 eV above that."]}, "run_times": {"this_property": ["Our DFT code, r²SCAN single point with density of states (8 atoms, 243 k-points, 2,000-point k-mesh for the density of states): 25 s on 4 vCPUs (Intel Xeon)."]}}